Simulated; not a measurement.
{"formula": "MgCrSF5", "space_group": "P-1", "property": "spontaneous polarisation and its reversal", "method": {"name": "the symmetry of the structure as r²SCAN+U (U = 1 eV on Cr) relaxed it, within 0.03 Å", "program": "dft", "known_error": "A shallow polar well can be lost in this method, as that of SbSI, a real ferroelectric, was in our tests."}, "notes": ["The remaining notes are on the crystal's structure and ground state.", "In our tests on five chlorides and bromides, the gap in r²SCAN with a U was up to 1.5 eV too narrow. We have tested no fluoride, whose gap may be several eV too narrow.", "r²SCAN+U can choose the wrong magnetic order, or give one to a crystal that really has none."], "structure": {"cell": {"a": 5.456, "b": 6.394, "c": 7.351, "alpha": 109.01, "beta": 92.08, "gamma": 114}, "sites": [["Mg", "2i", 0.2886, 0.5563, 0.4111], ["Cr", "1a", 0, 0, 0], ["Cr", "1b", 0, 0, 0.5], ["S", "2i", 0.4837, 0.1446, 0.0101], ["F", "2i", 0.0249, 0.7036, 0.4921], ["F", "2i", 0.0457, 0.9306, 0.2322], ["F", "2i", 0.0734, 0.3323, 0.1485], ["F", "2i", 0.3855, 0.1638, 0.6035], ["F", "2i", 0.4907, 0.632, 0.6653]], "relaxed_in": "r²SCAN+U (U = 1 eV on Cr)", "starting_structure": "a calculated one from the Alexandria database"}, "values": {"spontaneous_polarisation_μC_per_cm2": 0}, "ground_state": {"method": "r²SCAN+U", "program": "dft", "energy_above_hull_meV_per_atom": 186, "magnetic_order": "antiferromagnetic"}, "notes_on_the_results": {"notes": ["The polar starting structure relaxes into one that isn't polar, and so has nothing to reverse.", "The remaining notes are on the crystal's structure and ground state.", "The crystal's relaxation began in space group P1 with 16 atoms in the primitive cell, and ended within 0.03 Å of the higher symmetry of space group P-1."]}}